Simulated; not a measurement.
{"formula": "Ti3Pd4Zn2", "space_group": "C2/m", "property": "plasma frequency and Fermi velocity", "method": {"name": "r²SCAN", "program": "The DFT code and BoltzTraP2 26.3.1", "known_error": "In our tests on 28 metals, its plasma frequencies missed the measured ones by 13% in the median and were mostly too high, most of all in the magnets Fe and FeSn, at 1.7 and 2.6 times the measured."}, "notes": ["BoltzTraP2 interpolated the bands from 482 irreducible k-points. The sums over the Fermi surface are at 300 K, without spin–orbit coupling. The plasma frequency is Drude's, unscreened. All electrons are taken to have one mean free path λ, which isn't calculated. Correlations that make electrons heavier are left out."], "structure": {"cell": {"a": 13.257, "b": 3.173, "c": 6.864, "beta": 109.82}, "sites": [["Ti", "2a", 0, 0, 0], ["Ti", "4i", 0.1324, 0, 0.6395], ["Pd", "4i", 0.2004, 0, 0.3157], ["Pd", "4i", 0.4846, 0, 0.69], ["Zn", "4i", 0.327, 0, 0.001]], "relaxed_in": "r²SCAN", "starting_structure": "a calculated one from the Alexandria database"}, "values": {"plasma_frequency_eV": 2.3, "rms_fermi_velocity_1e5_m_per_s": 2.48, "resistivity_times_mean_free_path_1e-16_ohm_m2": 25.8, "lowest_plasma_frequency_eV": 1.41, "highest_plasma_frequency_eV": 3.27, "resistivity_times_mean_free_path_along_best_axis_1e-16_ohm_m2": 13.6, "resistivity_times_mean_free_path_along_worst_axis_1e-16_ohm_m2": 55.7}, "ground_state": {"method": "r²SCAN", "program": "dft", "energy_above_hull_meV_per_atom": 55, "magnetic_order": "none"}, "notes_on_the_results": {"notes": ["The plasma frequency is 3.27 eV along b, 1.77 along c and 1.41 normal to the bc plane, with a root mean square of 2.30. On their own k-mesh, these sums have 0.50 states per eV and atom at the Fermi level.", "The resistivity times λ is 13.6 × 10⁻¹⁶ Ω m² along b, 40.5 at 17° from c and 55.7 at 17° from the normal to the bc plane, with a harmonic mean of 25.8."]}, "run_times": {"this_property": ["r²SCAN single point with band energies, 3 runs (9 atoms, 405 k-points): from 12 s (bands at 144 k-points) to 18 s (bands at 482 k-points) on 16 vCPUs (Intel Xeon), summing to 47 s.", "BoltzTraP2, band interpolation and Boltzmann transport, 2 runs (9 atoms, 5 bands): 3 s (144 irreducible k-points) and 4 s (482 irreducible k-points) on 4 vCPUs (AMD EPYC).", "Together these used 13 vCPU-minutes."]}}